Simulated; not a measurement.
{"material": "amorphous Al₁O₀.₃₃N₀.₇₈ on monolayer MoSe₂", "family": "amorphous insulators on monolayer channels", "design": {"channel": "MoSe2", "host": "Al", "guest": null, "share": 0.1, "nitrogen": 0.7}, "what": "one periodic stack of amorphous Al₁O₀.₃₃N₀.₇₈ and monolayer MoSe₂, with two interfaces", "formula": "Al78Mo12H8N62O28Se24", "method": "A stack is periodic, with one perfect trigonal prismatic sheet of 12 formula units between the two faces of a film of the insulator. The film was melted and quenched alone by the learned potential PET-MAD, with every mass set to 25 u, and four hydrogens on each face, which extra anions balance (two H₂O in an oxide). Restraints kept it within 21 Å, the anions apart, and each hydrogen on an anion near its face. That potential, with D3's dispersion, laid the sheet on the film and set the stack's height. Then r²SCAN+rVV10 relaxed its atoms for up to about eight steps at Γ, and r²SCAN at one other k-point lined up the sheet and the film's middle by the potentials at their atoms. The insulator's edges are medians over 6 cells of the glass alone, which PET-MAD quenched and r²SCAN relaxed. They are from PBE0 with 1/ε∞ of exact exchange, in one snapshot of PET-MAD's zero-point and 300 K vibrations. The sheet is cut from the 2H crystal, as r²SCAN+rVV10 relaxes that. Its edges are the free sheet's in HSE06, each moved as spin–orbit coupling moves r²SCAN's. The code is our DFT code, but for the crystal, the spin–orbit shifts and the glass's ε∞, which are VASP's.", "check_against_measurements": {"summary": "This method failed its check, against 20 barriers for holes by photoemission on MoS₂ and WS₂ of one or more layers. A change of insulator was 1.31 eV off (root mean square), where 0.5 was allowed and predicting no change gives 1.28. The values were 1.0 eV off, and the worst, one each of TiO₂ and ZnO, 2.5 eV. Three changes of channel on silica were 0.95 eV off, against 0.57. Six conduction edges by internal photoemission were from 0.4 eV too low to 1.4 eV too high. These figures are from before hydrogen was tethered to the anions in the melt. The channel's gap, which the barrier for electrons subtracts, is unchecked, as are the density, the permittivity and the bonds.", "properties": {}}, "caveats": ["The barriers rest on the dipoles of the film's faces, which the potential and the assumed amount of hydrogen set, and the standard errors leave that out. The potential feels no long-range field, and nothing keeps a film unpolarised. So a stack's barriers are for the film's middle, between faces whose own can differ by 2 eV. An insulator that is grown on a sheet may meet it quite differently, and its screening of the sheet's gap isn't included.", "A stack has a gap if r²SCAN gives it over 0.3 eV at its one k-point. The others are averaged in, and the mean is unsound if they are the majority.", "By our own rule, a cell is partly crystallised if its cations' strongest Bragg peak is over half a perfect crystal's. Glassy ones have 0.15 to 0.4 of it, and some lie between.", "The hybrid's gaps of these glasses can miss those of real films by about 2 eV either way. Silica's is 9.9 eV against a measured 8.9 (Afanas'ev and Stesmans, 2000).", "The quick quench leaves defects in some films, such as molecules of water, or silicon with under four anions."], "this_stack": {"electron_barrier_ev": 0.574, "hole_barrier_ev": 1.986, "r2scan_gap_at_one_k_point_ev": 1.343}, "mean_of_all_stacks": {"electron_barrier_ev": 1.327, "hole_barrier_ev": 1.237, "percent_with_a_gap": 93.75}, "partly_crystallised": false, "strongest_bragg_peak_of_the_cations": 0.253, "closest_pair_across_without_hydrogen": {"atoms": "Se–N", "angstrom": 2.79}, "hydrogens_on_no_anion": 0, "oxygens_with_two_or_more_hydrogens": 0, "quench_ps": 13.8, "structure_from_learned_potential": {"lattice_angstrom": [[11.46, 0.0, 0.0], [-5.73, 9.924, 0.0], [0.0, 0.0, 25.816]], "sites_fractional": [["Mo", 0.1697, 0.6941, 0.065], ["Se", 0.834, 0.3594, 0.0015], ["Se", 0.8347, 0.3592, 0.1289], ["Mo", 0.3365, 0.0281, 0.0637], ["Se", 0.0008, 0.6909, 0.0024], ["Se", 0.0025, 0.6952, 0.1292], ["Mo", 0.1685, 0.1951, 0.0633], ["Se", 0.8379, 0.8619, 0.9994], ["Se", 0.8359, 0.8612, 0.1283], ["Mo", 0.3353, 0.5291, 0.0626], ["Se", 0.0012, 0.1945, 0.9995], ["Se", 0.003, 0.194, 0.1282], ["Mo", 0.5013, 0.8609, 0.0634], ["Se", 0.1669, 0.5277, 0.9996], ["Se", 0.1703, 0.5269, 0.1281], ["Mo", 0.5039, 0.362, 0.0628], ["Se", 0.1702, 0.0289, 0.0003], ["Se", 0.1706, 0.0303, 0.1278], ["Mo", 0.6697, 0.6953, 0.063], ["Se", 0.3361, 0.3614, 0.9987], ["Se", 0.337, 0.3641, 0.1253], ["Mo", 0.8364, 0.0278, 0.064], ["Se", 0.5027, 0.6953, 0.9987], ["Se", 0.5016, 0.6943, 0.1271], ["Mo", 0.6677, 0.1932, 0.0645], ["Se", 0.3338, 0.8597, 0.9996], ["Se", 0.3373, 0.863, 0.128], ["Mo", 0.8338, 0.5265, 0.0653], ["Se", 0.5032, 0.1936, 0.999], ["Se", 0.5016, 0.1956, 0.128], ["Mo", 0.0033, 0.8621, 0.0647], ["Se", 0.6714, 0.5283, 0.9986], ["Se", 0.6669, 0.5293, 0.1264], ["Mo", 0.0024, 0.3604, 0.0645], ["Se", 0.6688, 0.028, 0.0001], ["Se", 0.6681, 0.0261, 0.128], ["Al", 0.7302, 0.1309, 0.8092], ["N", 0.3191, 0.2814, 0.2466], ["Al", 0.3425, 0.8139, 0.5522], ["N", 0.5816, 0.2577, 0.7178], ["N", 0.0365, 0.6573, 0.4435], ["N", 0.0776, 0.8406, 0.8933], ["O", 0.7994, 0.1582, 0.4665], ["N", 0.1793, 0.6927, 0.8553], ["Al", 0.6765, 0.1887, 0.4217], ["Al", 0.416, 0.9005, 0.3801], ["Al", 0.1167, 0.6896, 0.5057], ["N", 0.0223, 0.1238, 0.5273], ["Al", 0.29, 0.3565, 0.799], ["N", 0.7698, 0.6457, 0.6017], ["Al", 0.4068, 0.2063, 0.5653], ["Al", 0.9419, 0.7357, 0.5773], ["N", 0.1376, 0.9478, 0.2634], ["O", 0.0947, 0.7922, 0.351], ["N", 0.1429, 0.3795, 0.2693], ["Al", 0.2293, 0.5528, 0.6903], ["N", 0.5066, 0.3726, 0.5336], ["N", 0.9786, 0.3538, 0.5622], ["Al", 0.8909, 0.6877, 0.3477], ["Al", 0.2522, 0.6156, 0.8133], ["N", 0.5838, 0.6998, 0.378], ["Al", 0.4067, 0.6196, 0.3643], ["Al", 0.4349, 0.3509, 0.3662], ["N", 0.722, 0.1082, 0.566], ["O", 0.8493, 0.4897, 0.7028], ["Al", 0.0583, 0.8323, 0.7479], ["Al", 0.6252, 0.6121, 0.4249], ["N", 0.432, 0.7269, 0.8151], ["N", 0.1818, 0.9459, 0.7975], ["Al", 0.8783, 0.4433, 0.559], ["Al", 0.0152, 0.2488, 0.3127], ["O", 0.5315, 0.1939, 0.2666], ["Al", 0.5038, 0.7928, 0.6631], ["N", 0.4127, 0.9692, 0.8764], ["Al", 0.5368, 0.3506, 0.7743], ["N", 0.0567, 0.1933, 0.6443], ["N", 0.2741, 0.0941, 0.5176], ["N", 0.6902, 0.9861, 0.8586], ["N", 0.6549, 0.4653, 0.2192], ["Al", 0.5014, 0.9017, 0.8369], ["O", 0.7585, 0.6505, 0.7131], ["N", 0.7669, 0.4531, 0.5049], ["N", 0.5467, 0.1498, 0.4758], ["O", 0.7957, 0.9813, 0.36], ["N", 0.1257, 0.2543, 0.7597], ["Al", 0.345, 0.4406, 0.2896], ["Al", 0.9781, 0.9953, 0.6567], ["O", 0.0975, 0.747, 0.6982], ["Al", 0.9722, 0.3068, 0.6358], ["Al", 0.2644, 0.8467, 0.6681], ["O", 0.2057, 0.4383, 0.8289], ["O", 0.3129, 0.2088, 0.7101], ["N", 0.2449, 0.6388, 0.5215], ["Al", 0.7775, 0.923, 0.8202], ["Al", 0.7517, 0.0393, 0.6921], ["Al", 0.7711, 0.3146, 0.7202], ["N", 0.0245, 0.9203, 0.6039], ["Al", 0.7006, 0.5508, 0.2838], ["Al", 0.4957, 0.1264, 0.8406], ["N", 0.5524, 0.0415, 0.7864], ["Al", 0.9704, 0.9183, 0.2764], ["O", 0.2992, 0.2128, 0.6122], ["N", 0.5212, 0.4454, 0.3063], ["N", 0.0308, 0.0898, 0.3036], ["N", 0.8286, 0.5278, 0.3167], ["Al", 0.5741, 0.7559, 0.5334], ["Al", 0.7136, 0.7704, 0.6113], ["N", 0.3221, 0.4285, 0.367], ["N", 0.4062, 0.2142, 0.8118], ["N", 0.0006, 0.8347, 0.5151], ["N", 0.275, 0.8828, 0.6003], ["Al", 0.1872, 0.3516, 0.4134], ["N", 0.823, 0.3601, 0.4074], ["O", 0.5103, 0.1796, 0.612], ["Al", 0.1984, 0.9851, 0.3759], ["Al", 0.3031, 0.0907, 0.7604], ["O", 0.3379, 0.9908, 0.7109], ["N", 0.141, 0.5453, 0.7527], ["Al", 0.7751, 0.6319, 0.7834], ["Al", 0.2426, 0.8832, 0.8574], ["O", 0.846, 0.2311, 0.3115], ["O", 0.7539, 0.8493, 0.546], ["O", 0.5496, 0.4134, 0.4243], ["N", 0.783, 0.9044, 0.6607], ["Al", 0.7372, 0.5298, 0.6612], ["N", 0.0736, 0.5129, 0.3452], ["Al", 0.4581, 0.0976, 0.3196], ["Al", 0.936, 0.9412, 0.5437], ["Al", 0.1799, 0.5514, 0.2868], ["Al", 0.5311, 0.6684, 0.7844], ["Al", 0.9421, 0.3011, 0.429], ["Al", 0.0241, 0.5685, 0.7082], ["Al", 0.1918, 0.8331, 0.2842], ["Al", 0.789, 0.3867, 0.8354], ["O", 0.3259, 0.7272, 0.6732], ["N", 0.5833, 0.0706, 0.3691], ["N", 0.8848, 0.5032, 0.8844], ["N", 0.3335, 0.7189, 0.4029], ["O", 0.0029, 0.6224, 0.5617], ["Al", 0.4615, 0.2597, 0.6652], ["Al", 0.2126, 0.1264, 0.2854], ["N", 0.5233, 0.6949, 0.6034], ["Al", 0.8843, 0.1795, 0.5333], ["Al", 0.9726, 0.0538, 0.3744], ["O", 0.6085, 0.8949, 0.2922], ["N", 0.7153, 0.7552, 0.7938], ["Al", 0.5919, 0.3378, 0.4797], ["O", 0.2638, 0.2921, 0.4593], ["Al", 0.2014, 0.2723, 0.6922], ["Al", 0.7872, 0.8224, 0.7238], ["Al", 0.6748, 0.4806, 0.5646], ["Al", 0.8854, 0.4144, 0.3371], ["N", 0.4636, 0.4744, 0.7726], ["N", 0.329, 0.1515, 0.3452], ["Al", 0.7103, 0.0593, 0.327], ["N", 0.2131, 0.7055, 0.248], ["N", 0.8631, 0.3128, 0.785], ["Al", 0.6189, 0.0492, 0.5106], ["N", 0.9497, 0.7206, 0.8023], ["Al", 0.4052, 0.4967, 0.6106], ["Al", 0.0542, 0.3706, 0.7819], ["Al", 0.9889, 0.0766, 0.7662], ["N", 0.3706, 0.6227, 0.2944], ["Al", 0.5138, 0.0587, 0.7217], ["N", 0.5011, 0.8629, 0.5099], ["Al", 0.3915, 0.425, 0.5032], ["Al", 0.4791, 0.5189, 0.7032], ["Al", 0.0274, 0.8969, 0.837], ["Al", 0.5031, 0.3255, 0.2517], ["O", 0.1006, 0.4029, 0.4626], ["Al", 0.6484, 0.1364, 0.6231], ["Al", 0.9773, 0.7969, 0.4471], ["N", 0.5393, 0.4484, 0.6515], ["N", 0.8147, 0.6648, 0.4174], ["Al", 0.0051, 0.6643, 0.8623], ["N", 0.5716, 0.9802, 0.6709], ["Al", 0.1766, 0.9396, 0.5606], ["O", 0.7009, 0.4591, 0.8003], ["N", 0.0219, 0.2305, 0.387], ["Al", 0.3841, 0.6992, 0.4698], ["Al", 0.1609, 0.2251, 0.5834], ["N", 0.3656, 0.9068, 0.3122], ["Al", 0.1521, 0.4552, 0.5308], ["Al", 0.1401, 0.6556, 0.389], ["Al", 0.1482, 0.1187, 0.4781], ["O", 0.5383, 0.6985, 0.7122], ["O", 0.3159, 0.9606, 0.4127], ["Al", 0.8527, 0.5244, 0.4415], ["O", 0.7554, 0.4161, 0.6077], ["Al", 0.4191, 0.7962, 0.2773], ["N", 0.4954, 0.6115, 0.483], ["O", 0.6688, 0.2281, 0.8565], ["O", 0.2565, 0.8634, 0.5037], ["O", 0.9572, 0.0005, 0.8314], ["N", 0.9876, 0.9403, 0.7246], ["Al", 0.6941, 0.8151, 0.3309], ["N", 0.8054, 0.2185, 0.6693], ["N", 0.8166, 0.7671, 0.301], ["N", 0.0645, 0.9869, 0.4187], ["O", 0.0672, 0.4807, 0.6585], ["N", 0.8081, 0.034, 0.7601], ["Al", 0.3576, 0.0264, 0.4753], ["N", 0.2729, 0.405, 0.5579], ["N", 0.3094, 0.4562, 0.6739], ["H", 0.2743, 0.2736, 0.2117], ["H", 0.1792, 0.6878, 0.2108], ["H", 0.7242, 0.4391, 0.2084], ["H", 0.1295, 0.3459, 0.232], ["H", 0.9108, 0.4645, 0.9145], ["H", 0.0737, 0.8617, 0.9309], ["H", 0.7027, 0.0024, 0.8974], ["H", 0.2088, 0.6829, 0.8918]]}, "structure_after_r2scan": {"lattice_angstrom": [[11.46, 0.0, 0.0], [-5.73, 9.924, 0.0], [0.0, 0.0, 25.816]], "sites_fractional": [["Mo", 0.0884, 0.6994, 0.0625], ["Se", 0.7528, 0.364, 0.9973], ["Se", 0.7561, 0.3629, 0.1245], ["Mo", 0.2559, 0.0333, 0.062], ["Se", 0.9195, 0.6968, 0.9988], ["Se", 0.9203, 0.6977, 0.127], ["Mo", 0.0881, 0.1992, 0.0612], ["Se", 0.7574, 0.8664, 0.997], ["Se", 0.7545, 0.8654, 0.1258], ["Mo", 0.2565, 0.5341, 0.0611], ["Se", 0.9221, 0.1989, 0.9961], ["Se", 0.9224, 0.1996, 0.1258], ["Mo", 0.4238, 0.8662, 0.0618], ["Se", 0.0902, 0.5348, 0.9974], ["Se", 0.0881, 0.5308, 0.1256], ["Mo", 0.4234, 0.3669, 0.0609], ["Se", 0.0889, 0.0326, 0.9977], ["Se", 0.089, 0.0338, 0.1264], ["Mo", 0.5885, 0.6988, 0.0603], ["Se", 0.2557, 0.3664, 0.9968], ["Se", 0.2557, 0.3671, 0.1248], ["Mo", 0.756, 0.0332, 0.0613], ["Se", 0.4224, 0.7004, 0.9963], ["Se", 0.4237, 0.6992, 0.1259], ["Mo", 0.5879, 0.1967, 0.0614], ["Se", 0.2574, 0.866, 0.9987], ["Se", 0.2568, 0.8673, 0.1264], ["Mo", 0.7529, 0.531, 0.062], ["Se", 0.422, 0.1983, 0.9968], ["Se", 0.424, 0.2006, 0.1259], ["Mo", 0.9225, 0.8657, 0.0623], ["Se", 0.5892, 0.5321, 0.9961], ["Se", 0.5876, 0.5337, 0.1257], ["Mo", 0.9225, 0.365, 0.0606], ["Se", 0.5889, 0.0317, 0.9967], ["Se", 0.5897, 0.0321, 0.1264], ["Al", 0.7422, 0.1282, 0.8104], ["N", 0.3387, 0.2862, 0.2458], ["Al", 0.3578, 0.8115, 0.5527], ["N", 0.5953, 0.2537, 0.7187], ["N", 0.0528, 0.6572, 0.4432], ["N", 0.0904, 0.8362, 0.8941], ["O", 0.817, 0.1572, 0.4664], ["N", 0.1933, 0.6876, 0.8563], ["Al", 0.6944, 0.1887, 0.4217], ["Al", 0.4339, 0.9025, 0.3799], ["Al", 0.1334, 0.6883, 0.5055], ["N", 0.0395, 0.1225, 0.5284], ["Al", 0.3076, 0.3475, 0.8015], ["N", 0.7855, 0.6441, 0.602], ["Al", 0.4238, 0.2052, 0.5658], ["Al", 0.9585, 0.7339, 0.578], ["N", 0.1568, 0.9509, 0.2628], ["O", 0.113, 0.7942, 0.3507], ["N", 0.1623, 0.3811, 0.2693], ["Al", 0.2445, 0.55, 0.6918], ["N", 0.5237, 0.3717, 0.5341], ["N", 0.9951, 0.352, 0.5631], ["Al", 0.9075, 0.6898, 0.3479], ["Al", 0.2684, 0.6107, 0.8153], ["N", 0.6019, 0.7034, 0.3791], ["Al", 0.4252, 0.6213, 0.3643], ["Al", 0.4516, 0.3503, 0.3664], ["N", 0.7379, 0.1082, 0.566], ["O", 0.8641, 0.4863, 0.7035], ["Al", 0.0737, 0.8288, 0.749], ["Al", 0.6418, 0.6125, 0.425], ["N", 0.4479, 0.7243, 0.8165], ["N", 0.1968, 0.9424, 0.7985], ["Al", 0.8946, 0.4413, 0.5593], ["Al", 0.0344, 0.2507, 0.3126], ["O", 0.545, 0.1936, 0.2648], ["Al", 0.5191, 0.7895, 0.6641], ["N", 0.4258, 0.9669, 0.8781], ["Al", 0.5526, 0.3479, 0.7751], ["N", 0.0725, 0.1913, 0.6453], ["N", 0.2915, 0.0931, 0.518], ["N", 0.7044, 0.9847, 0.8596], ["N", 0.6682, 0.4751, 0.2197], ["Al", 0.5144, 0.8986, 0.8385], ["O", 0.7747, 0.6486, 0.7139], ["N", 0.7835, 0.4512, 0.5049], ["N", 0.564, 0.149, 0.4758], ["O", 0.8135, 0.9841, 0.3606], ["N", 0.141, 0.2496, 0.7612], ["Al", 0.3648, 0.442, 0.2898], ["Al", 0.9942, 0.9926, 0.6578], ["O", 0.1129, 0.7428, 0.6995], ["Al", 0.9876, 0.3046, 0.6368], ["Al", 0.279, 0.8427, 0.6688], ["O", 0.2231, 0.4333, 0.83], ["O", 0.3264, 0.2044, 0.7105], ["N", 0.2615, 0.6376, 0.5214], ["Al", 0.7919, 0.9205, 0.8216], ["Al", 0.7674, 0.0368, 0.693], ["Al", 0.7854, 0.3112, 0.7209], ["N", 0.0406, 0.9183, 0.6047], ["Al", 0.7163, 0.5495, 0.284], ["Al", 0.5072, 0.1238, 0.8419], ["N", 0.5636, 0.038, 0.7876], ["Al", 0.9902, 0.921, 0.2771], ["O", 0.3172, 0.2126, 0.6127], ["N", 0.5379, 0.4439, 0.3077], ["N", 0.0507, 0.0923, 0.304], ["N", 0.8469, 0.5303, 0.3171], ["Al", 0.59, 0.7545, 0.5339], ["Al", 0.7296, 0.7689, 0.6121], ["N", 0.3405, 0.4301, 0.368], ["N", 0.4173, 0.2136, 0.8125], ["N", 0.0183, 0.8345, 0.5158], ["N", 0.2881, 0.8775, 0.6008], ["Al", 0.2054, 0.3521, 0.414], ["N", 0.8412, 0.36, 0.4072], ["O", 0.5264, 0.1777, 0.6125], ["Al", 0.2159, 0.9856, 0.3758], ["Al", 0.3169, 0.0871, 0.761], ["O", 0.3523, 0.9873, 0.7112], ["N", 0.1566, 0.5411, 0.7544], ["Al", 0.791, 0.6295, 0.7841], ["Al", 0.2561, 0.879, 0.8584], ["O", 0.8647, 0.2327, 0.3113], ["O", 0.7699, 0.8473, 0.5467], ["O", 0.5663, 0.4118, 0.4246], ["N", 0.7996, 0.9028, 0.6615], ["Al", 0.7522, 0.5278, 0.6618], ["N", 0.0917, 0.5156, 0.3443], ["Al", 0.4757, 0.0993, 0.3184], ["Al", 0.9524, 0.9395, 0.5447], ["Al", 0.1999, 0.5531, 0.2863], ["Al", 0.5472, 0.6654, 0.7861], ["Al", 0.9598, 0.3011, 0.429], ["Al", 0.0388, 0.5646, 0.7103], ["Al", 0.2111, 0.8357, 0.2829], ["Al", 0.8041, 0.3842, 0.836], ["O", 0.3413, 0.7238, 0.6744], ["N", 0.6007, 0.073, 0.3686], ["N", 0.8969, 0.4993, 0.8863], ["N", 0.3503, 0.7203, 0.4026], ["O", 0.0186, 0.6202, 0.5611], ["Al", 0.4748, 0.2568, 0.6657], ["Al", 0.2329, 0.1299, 0.2846], ["N", 0.5394, 0.6934, 0.6042], ["Al", 0.9011, 0.1778, 0.5337], ["Al", 0.9905, 0.0554, 0.3745], ["O", 0.6266, 0.8974, 0.2924], ["N", 0.7316, 0.7524, 0.7952], ["Al", 0.6081, 0.3366, 0.4797], ["O", 0.2801, 0.291, 0.4604], ["Al", 0.2161, 0.2698, 0.6937], ["Al", 0.8011, 0.8199, 0.7249], ["Al", 0.6932, 0.4802, 0.5641], ["Al", 0.9035, 0.4161, 0.3366], ["N", 0.4795, 0.4718, 0.774], ["N", 0.3461, 0.1519, 0.3451], ["Al", 0.7284, 0.0612, 0.3269], ["N", 0.2374, 0.7098, 0.2473], ["N", 0.8783, 0.3096, 0.7861], ["Al", 0.6362, 0.0482, 0.5103], ["N", 0.9655, 0.7164, 0.8032], ["Al", 0.4228, 0.4953, 0.6118], ["Al", 0.0714, 0.3667, 0.7837], ["Al", 0.0034, 0.0721, 0.7672], ["N", 0.3907, 0.6243, 0.2944], ["Al", 0.5279, 0.0551, 0.7224], ["N", 0.5172, 0.8616, 0.5102], ["Al", 0.4078, 0.4242, 0.5039], ["Al", 0.4943, 0.5161, 0.7049], ["Al", 0.0412, 0.8927, 0.8377], ["Al", 0.5234, 0.3304, 0.2504], ["O", 0.1173, 0.4014, 0.4635], ["Al", 0.6638, 0.1334, 0.6236], ["Al", 0.9937, 0.7964, 0.4476], ["N", 0.5546, 0.4463, 0.6531], ["N", 0.8306, 0.6643, 0.4181], ["Al", 0.0194, 0.6599, 0.8636], ["N", 0.5872, 0.9773, 0.6715], ["Al", 0.1926, 0.9368, 0.5605], ["O", 0.7166, 0.4566, 0.8006], ["N", 0.0406, 0.2322, 0.387], ["Al", 0.4009, 0.6991, 0.4695], ["Al", 0.1776, 0.2237, 0.5845], ["N", 0.3833, 0.9085, 0.3122], ["Al", 0.169, 0.4543, 0.5316], ["Al", 0.1572, 0.6586, 0.388], ["Al", 0.1647, 0.1174, 0.4785], ["O", 0.5555, 0.6965, 0.7134], ["O", 0.333, 0.9614, 0.413], ["Al", 0.8689, 0.5233, 0.4411], ["O", 0.7724, 0.4162, 0.6077], ["Al", 0.437, 0.7975, 0.277], ["N", 0.5113, 0.6101, 0.4836], ["O", 0.6809, 0.2263, 0.8563], ["O", 0.2725, 0.8623, 0.5044], ["O", 0.9717, 0.997, 0.8324], ["N", 0.0023, 0.9364, 0.7255], ["Al", 0.712, 0.8177, 0.3316], ["N", 0.8203, 0.2154, 0.67], ["N", 0.8369, 0.7725, 0.3024], ["N", 0.0819, 0.9874, 0.4191], ["O", 0.0823, 0.4774, 0.6602], ["N", 0.8219, 0.029, 0.7608], ["Al", 0.3744, 0.0248, 0.4757], ["N", 0.2897, 0.404, 0.5591], ["N", 0.3248, 0.4536, 0.6751], ["H", 0.2929, 0.2777, 0.2111], ["H", 0.2061, 0.691, 0.2099], ["H", 0.7411, 0.4668, 0.2009], ["H", 0.1525, 0.348, 0.2321], ["H", 0.9273, 0.4588, 0.9145], ["H", 0.0869, 0.8588, 0.9314], ["H", 0.7183, 0.0027, 0.8982], ["H", 0.224, 0.6805, 0.893]]}, "definitions": "The barrier for holes is the channel's valence edge less the insulator's, and that for electrons is the insulator's conduction edge less the channel's. By our own rule, the glass's valence edge passes over one filled level for every 20 anions, which in oxides usually puts it 0.2 to 0.7 eV under the highest, and with nitrogen can put it further. Its conduction edge passes over up to as many empty levels that are spread over fewer than ten atoms.", "run_times": ["r²SCAN and HSE06 on the channel in our DFT code, 2 runs (3 to 12 atoms): 10 to 58 s each on 16 vCPUs (AMD EPYC).", "melt, quench and vibrations of the glass with PET-MAD, 6 runs (135 atoms): 2,981 to 3,969 s each on 4 vCPUs (AMD EPYC).", "r²SCAN relaxation of the glass in our DFT code, 6 runs (135 atoms): 101 to 313 s each on 16 vCPUs (AMD EPYC, Intel Xeon).", "levels of the glass in our DFT code, once with HSE06 and twice with dielectric-dependent PBE0, 6 runs (135 atoms): 125 to 267 s each on 16 vCPUs (AMD EPYC).", "melt and quench of the film with PET-MAD, 16 runs (176 atoms): 951 to 3,625 s each on 4 vCPUs (AMD EPYC, Intel Xeon).", "relaxation of the sheet on the film with PET-MAD and D3, 16 runs (212 atoms): 435 to 797 s each on 4 vCPUs (AMD EPYC).", "r²SCAN+rVV10 relaxation of the stack in our DFT code, 16 runs (212 atoms): 73 to 247 s each on 16 vCPUs (AMD EPYC, Intel Xeon)."]}